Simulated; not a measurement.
{"formula": "AgNiGaF6", "space_group": "P-31c", "property": "band gap and magnetic moments under pressure", "method": {"name": "r²SCAN+U (U = 2.4 eV on Ni), from cells of slightly less and more volume with the shape and atoms relaxed, at 0 K", "program": "dft", "known_error": "In our tests of r²SCAN on nine mostly stiff crystals without moments, the gap's dE/d ln V was on average 1.0 eV from the measured one and its dE/dP 7 meV per GPa, though a soft crystal's error per GPa can be many times that, and those tests say nothing of a magnet's slopes."}, "notes": ["The remaining notes are on the crystal's structure and ground state.", "In our tests on five chlorides and bromides, the gap in r²SCAN with a U was up to 1.5 eV too narrow. We have tested no fluoride, whose gap may be several eV too narrow.", "r²SCAN+U can choose the wrong magnetic order, or give one to a crystal that really has none."], "caution": "The crystal's structure or ground state is in some doubt; see the notes after the results.", "structure": {"cell": {"a": 5.203, "c": 10.364}, "sites": [["Ag", "2b", 0, 0, 0], ["Ni", "2c", "1/3", "2/3", 0.25], ["Ga", "2d", "2/3", "1/3", 0.25], ["F", "12i", 0.0159, 0.3779, 0.6484]], "relaxed_in": "r²SCAN+U (U = 2.4 eV on Ni)", "starting_structure": "a calculated one from the Alexandria database"}, "values": {"gap_slope_with_pressure_meV_per_GPa": -62.5, "gap_slope_with_log_volume_eV": 3.24, "least_direct_gap_slope_with_log_volume_eV": 3.24, "log_moment_slope_with_log_volume": 0.0, "hydrostatic_bulk_modulus_GPa": 51.8}, "ground_state": {"method": "r²SCAN+U", "program": "dft", "energy_above_hull_meV_per_atom": 24, "band_gap_eV": 2.74, "magnetic_order": "ferromagnetic", "kind_of_order_is_decided_in_this_method": false}, "notes_on_the_results": {"notes": ["With 2% less and more volume (steps of 0.02 in ln V), and the shape and atoms relaxed, in the same magnetic order, the pressure changes by +1.09 and −0.99 GPa, which is a bulk modulus of 51.8 GPa. Each 1% of volume changes a by 0.09% and c by 0.83%.", "The r²SCAN+U gap changes by −63 meV when squeezed and by +66 meV when stretched, so dE/d ln V is 3.24 eV and dE/dP is −62.5 meV per GPa.", "The gap stays direct, so the least direct gap has nearly the same slope.", "The integral of the spin density's size, which is 0.23 μB per atom, changes by +0.01% when squeezed and by −0.01% when stretched, so d ln m/d ln V is 0.00. The net moment doesn't change.", "The remaining notes are on the crystal's structure and ground state.", "The magnetic order is undecided, since the lowest states are too close to rank with confidence."]}, "run_times": {"this_property": ["r²SCAN+U relaxation in a fixed cell, 5 runs (18 atoms, 196 k-points, spin-polarised): from 16 s (1 step) to 29 s (4 steps) on 16 vCPUs (AMD EPYC), summing to 97 s.", "r²SCAN+U single point with band energies, 3 runs (18 atoms, 196 k-points, spin-polarised): from 11 s (bands at 28 k-points) to 18 s (bands at 30 k-points) on 16 vCPUs (AMD EPYC), summing to 42 s.", "Together these used 37 vCPU-minutes."]}}